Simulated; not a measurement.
{"material": "Ti₃Pt₅ on 3C-SiC(110)", "family": "contacts to silicon carbide", "design": {"semiconductor": "3C-SiC", "face": "(110)", "contact": "Ti3Pt5"}, "name": "Ti₃Pt₅ on 3C-SiC(110)", "semiconductor": "3C-SiC", "semiconductor_face": "(110)", "contact": "Ti3Pt5", "contact_structure": "relaxed from COD 1522192", "contact_space_group": "Ibam", "spin": "none, so any magnetic order is left out", "terminating_element": null, "segregated_element": null, "method": "Periodic cells of alternating semiconductor and contact, each with two interfaces and its own orientation of the contact, which takes the strain. The learned potential PET-MAD chose each cell's endings and arrangement. Our DFT code then relaxed all but the semiconductor's middle in r²SCAN (PAW, 480 eV). A barrier joins r²SCAN's Fermi level to the bulk's HSE06 band edges through the electrostatic potential in that middle, with spin–orbit coupling in the valence edge. It and the interface energy are means of the cell's two interfaces. The interface energy is against the bulk semiconductor and the strained contact, whose strain energy is the learned potential's, at the chemical potentials given, which are in the middle of any range that is left free, and against the pure element for any added atoms. That with no reservoir has each cell at the potentials that favour it least, of those that the two crystals allow. A relaxation has settled once its forces are under 0.12 eV/Å and the next step promises under 0.03 eV, or once they are under 0.35 eV/Å and two steps have gained under 0.03 eV.", "check_against_measurements": {"summary": "This method failed its comparison with measurements on such contacts. Against 8 published barriers of cleanly laid or reacted contacts on bare 6H-SiC, it was 0.39 eV off (root mean square), and 0.18 eV too high on average. Seven more, on oxygen-covered 3C-SiC, were 0.71 eV too low. Over all 15, the difference between two contacts was 0.51 eV off, which is worse than the 0.41 eV of predicting none, and had the right sign in only 12 of 23 pairs that differ by 0.2 eV or more. Most compounds, and interface energies, are unchecked. The calculated gaps are 0.11 to 0.14 eV under the measured ones in Hara's thesis (Kyoto University). So these values are this method's, and aren't known to be a real contact's.", "properties": {}}, "notes": ["with one cell, the barrier is that of the arrangement found, and another search could give a different one", "every interface is clean and at 0 K; the search lets the outer 3 to 4 Å of each crystal mix, which for a reactive metal can take up most or all of the contact, as that may be only 11 Å thick", "the search is short and can miss the lowest arrangement, and the barriers have no image lowering or band bending", "the k-mesh is shifted to leave out the zone's centre, so states at a band's very edge aren't sampled; a negative barrier means that the Fermi level lies in the band, and its size is rough", "VASP supplied the band edges' small steps from the k-mesh to the true extrema, and the spin–orbit shift"], "electron_barrier_eV": 0.62, "hole_barrier_eV": 1.6, "hse06_band_gap_eV": 2.22, "interface_energy_J_per_m2": 1.78, "interface_energy_with_no_reservoir_J_per_m2": 2.07, "values_are": "means over the cells", "cells_without_a_result": 0, "barrier_standard_error_eV": 0.27, "barrier_standard_error_is": "from the 0.27 eV by which such a contact's cells usually scatter", "chemical_potentials_against_the_elements_eV": {"Si": -0.36, "C": -0.36, "Ti": -1.37, "Pt": -0.82}, "cells": [{"contact_face": "(110)", "contact_strains_percent": [5.9, 0.4], "area_angstrom2": 53.6, "formula": "C49Pt29Si53Ti17", "electron_barrier_eV": 0.62, "hole_barrier_eV": 1.6, "interface_energy_J_per_m2": 1.78, "rough_electron_barriers_at_the_semiconductors_upper_and_lower_faces_from_the_field_in_its_middle_eV": [0.82, 0.41], "k_mesh": [4, 4, 1], "largest_force_eV_per_angstrom": 0.107, "relaxation_settled": true, "thickest_mixed_layer_angstrom": 0.0, "contact_atoms": 46, "contact_atoms_over_3.6_angstrom_from_the_semiconductors": 28, "structure_from_the_learned_potential": {"lattice_angstrom": [[6.157, 4.354, 0.0], [-6.157, 4.354, 0.0], [-4.218, 0.84, 33.997]], "species": ["Pt", "Ti", "Pt", "Pt", "Pt", "Ti", "Pt", "Pt", "Ti", "Pt", "Pt", "Pt", "Si", "Si", "Si", "C", "Si", "Si", "C", "C", "Si", "Si", "Si", "C", "C", "C", "Si", "C", "Si", "Si", "C", "Si", "C", "Si", "C", "Si", "C", "Si", "C", "Si", "C", "Si", "C", "Si", "C", "Si", "C", "Si", "C", "Si", "C", "Si", "C", "Si", "C", "Si", "C", "Si", "C", "Si", "C", "Si", "C", "Si", "C", "Si", "C", "Si", "C", "Si", "C", "Si", "C", "Si", "C", "Si", "C", "Si", "C", "Si", "C", "Si", "C", "Si", "C", "Si", "C", "Si", "C", "Si", "C", "Si", "C", "Si", "C", "Si", "C", "Si", "Si", "C", "Si", "Si", "C", "C", "C", "C", "C", "C", "C", "Si", "Si", "Si", "Si", "Si", "Ti", "Ti", "Ti", "Pt", "Pt", "Pt", "Pt", "Ti", "Pt", "Pt", "Ti", "Pt", "Pt", "Pt", "Ti", "Pt", "Ti", "Ti", "Pt", "Ti", "Pt", "Pt", "Pt", "Ti", "Pt", "Pt", "Ti", "Pt", "Pt", "Pt", "Ti", "Pt", "Ti", "Ti"], "cartesian_positions_angstrom": [[-1.118, 7.051, -13.975], [-1.893, 2.868, -13.928], [-3.365, 5.123, -13.382], [2.744, 5.075, -13.254], [0.814, 2.735, -13.074], [1.419, 7.403, -12.458], [-0.856, 4.836, -12.261], [5.113, 4.441, -11.873], [-2.605, 6.797, -11.485], [-2.219, 2.558, -11.421], [1.398, 1.21, -10.838], [1.621, 5.568, -10.631], [0.271, 7.954, -10.181], [-0.203, 4.303, -10.027], [-3.019, 4.249, -10.008], [-1.644, 5.499, -9.979], [3.668, 4.72, -9.848], [1.548, 2.24, -8.646], [3.144, 3.327, -8.516], [-0.064, 3.221, -8.51], [1.568, 6.486, -8.434], [-1.552, 6.522, -8.436], [-1.617, 2.123, -8.432], [0.004, 7.553, -8.41], [-3.108, 3.28, -8.393], [1.543, 1.139, -7.018], [0.015, 0.025, -6.947], [1.539, 5.392, -6.923], [-0.018, 4.328, -6.936], [3.092, 4.336, -6.919], [-1.541, 5.432, -6.912], [-3.094, 4.382, -6.907], [4.619, 5.432, -6.88], [1.537, 6.524, -5.387], [-0.003, 3.261, -5.392], [-1.529, 6.532, -5.381], [-3.09, 3.27, -5.384], [-1.544, 2.182, -5.372], [3.081, 3.253, -5.388], [1.537, 2.178, -5.412], [0.011, 7.629, -5.403], [-3.079, 4.354, -3.848], [1.539, 5.442, -3.848], [0.0, 0.0, -3.848], [-1.539, 5.442, -3.848], [0.0, 4.354, -3.848], [-1.539, 1.088, -3.848], [3.079, 4.354, -3.848], [1.539, 1.088, -3.848], [-1.539, 6.531, -2.309], [-3.079, 3.265, -2.309], [1.539, 2.177, -2.309], [0.0, 7.619, -2.309], [1.539, 6.531, -2.309], [0.0, 3.265, -2.309], [-1.539, 2.177, -2.309], [3.079, 3.265, -2.309], [-6.157, 4.354, -0.77], [-1.539, 5.442, -0.77], [3.079, 4.354, -0.77], [1.539, 1.088, -0.77], [-3.079, 4.354, -0.77], [1.539, 5.442, -0.77], [0.0, 4.354, -0.77], [-1.539, 1.088, -0.77], [1.539, 2.177, 0.77], [0.0, 7.619, 0.77], [-1.539, 2.177, 0.77], [3.079, 3.265, 0.77], [-1.539, 6.531, 0.77], [-3.079, 3.265, 0.77], [1.539, 6.531, 0.77], [0.0, 3.265, 0.77], [3.079, 4.354, 2.309], [1.539, 1.088, 2.309], [0.0, 4.354, 2.309], [-1.539, 1.088, 2.309], [-6.157, 4.354, 2.309], [-1.539, 5.442, 2.309], [-3.079, 4.354, 2.309], [1.539, 5.442, 2.309], [-1.539, 2.177, 3.848], [3.079, 3.265, 3.848], [1.539, 6.531, 3.848], [0.0, 3.265, 3.848], [1.539, 2.177, 3.848], [0.0, 7.619, 3.848], [-1.539, 6.531, 3.848], [-3.079, 3.265, 3.848], [0.003, 4.353, 5.4], [-1.538, 1.091, 5.392], [-3.079, 4.357, 5.387], [1.541, 5.439, 5.381], [3.078, 4.353, 5.393], [-4.619, 5.443, 5.384], [-0.002, 0.002, 5.382], [-1.541, 5.438, 5.38], [1.54, 6.533, 6.916], [-1.549, 6.516, 6.929], [-0.009, 7.585, 6.905], [-1.53, 2.186, 6.934], [1.542, 2.162, 6.944], [-3.076, 3.246, 6.927], [3.074, 3.25, 6.943], [0.013, 3.258, 6.969], [-4.628, 5.375, 8.398], [-1.543, 5.418, 8.402], [4.624, 5.424, 8.407], [1.545, 5.483, 8.417], [6.128, 4.319, 8.424], [3.069, 4.372, 8.469], [-3.067, 4.317, 8.479], [0.019, 4.381, 8.509], [-1.395, 1.613, 10.244], [1.478, 1.305, 10.376], [-1.653, 5.809, 10.386], [1.539, 5.941, 10.397], [2.799, 3.463, 10.652], [-2.793, 3.454, 10.757], [-0.348, 8.019, 10.705], [0.027, 3.63, 10.787], [-4.608, 3.758, 12.593], [-0.2, 1.475, 12.555], [-0.204, 5.94, 12.565], [4.055, 3.974, 12.726], [-1.962, 3.725, 13.427], [-3.628, 6.259, 13.128], [2.436, 5.825, 13.507], [0.784, 3.76, 13.933], [-0.132, 8.079, 14.522], [-1.466, 1.601, 14.93], [-1.541, 5.868, 14.808], [3.236, 3.707, 15.29], [-3.696, 3.686, 15.576], [1.108, 1.707, 15.609], [0.981, 5.818, 15.857], [-0.929, 3.737, 16.21], [-0.714, 7.97, 17.015], [3.474, 5.902, 17.2], [-2.693, 5.833, 17.136], [1.514, 3.689, 17.378], [-4.353, 3.652, 18.142], [-0.046, 1.548, 18.189], [-0.115, 5.759, 18.374], [-1.674, 3.649, 18.86], [3.657, 3.681, 19.019], [2.173, 5.822, 19.634], [-3.822, 5.822, 19.557]]}, "structure_relaxed_in_r2scan": {"lattice_angstrom": [[6.157, 4.354, 0.0], [-6.157, 4.354, 0.0], [-4.243, 0.792, 33.954]], "species": ["Pt", "Ti", "Pt", "Pt", "Pt", "Ti", "Pt", "Pt", "Ti", "Pt", "Pt", "Pt", "Si", "Si", "Si", "C", "Si", "Si", "C", "C", "Si", "Si", "Si", "C", "C", "C", "Si", "C", "Si", "Si", "C", "Si", "C", "Si", "C", "Si", "C", "Si", "C", "Si", "C", "Si", "C", "Si", "C", "Si", "C", "Si", "C", "Si", "C", "Si", "C", "Si", "C", "Si", "C", "Si", "C", "Si", "C", "Si", "C", "Si", "C", "Si", "C", "Si", "C", "Si", "C", "Si", "C", "Si", "C", "Si", "C", "Si", "C", "Si", "C", "Si", "C", "Si", "C", "Si", "C", "Si", "C", "Si", "C", "Si", "C", "Si", "C", "Si", "C", "Si", "Si", "C", "Si", "Si", "C", "C", "C", "C", "C", "C", "C", "Si", "Si", "Si", "Si", "Si", "Ti", "Ti", "Ti", "Pt", "Pt", "Pt", "Pt", "Ti", "Pt", "Pt", "Ti", "Pt", "Pt", "Pt", "Ti", "Pt", "Ti", "Ti", "Pt", "Ti", "Pt", "Pt", "Pt", "Ti", "Pt", "Pt", "Ti", "Pt", "Pt", "Pt", "Ti", "Pt", "Ti", "Ti"], "cartesian_positions_angstrom": [[-1.144, 7.125, -13.969], [-1.9, 2.953, -13.954], [-3.386, 5.162, -13.409], [2.738, 5.153, -13.303], [0.83, 2.798, -13.024], [1.413, 7.452, -12.429], [-0.857, 4.915, -12.252], [5.095, 4.465, -11.851], [-2.59, 6.818, -11.459], [-2.213, 2.593, -11.478], [1.372, 1.266, -10.821], [1.634, 5.552, -10.671], [0.264, 7.972, -10.183], [-0.186, 4.271, -10.063], [-3.034, 4.253, -10.027], [-1.646, 5.489, -9.971], [3.646, 4.711, -9.833], [1.557, 2.232, -8.62], [3.155, 3.314, -8.493], [-0.066, 3.211, -8.521], [1.567, 6.47, -8.454], [-1.541, 6.511, -8.434], [-1.622, 2.116, -8.428], [0.014, 7.544, -8.414], [-3.111, 3.276, -8.407], [1.546, 1.131, -7.005], [0.016, 0.019, -6.947], [1.545, 5.39, -6.928], [-0.015, 4.325, -6.941], [3.096, 4.332, -6.905], [-1.536, 5.424, -6.91], [-3.092, 4.374, -6.915], [4.62, 5.431, -6.872], [1.538, 6.523, -5.393], [-0.001, 3.259, -5.393], [-1.528, 6.527, -5.385], [-3.087, 3.266, -5.386], [-1.541, 2.181, -5.37], [3.083, 3.248, -5.38], [1.538, 2.175, -5.41], [0.011, 7.625, -5.402], [-3.079, 4.354, -3.848], [1.539, 5.442, -3.848], [0.0, 0.0, -3.848], [-1.539, 5.442, -3.848], [0.0, 4.354, -3.848], [-1.539, 1.088, -3.848], [3.079, 4.354, -3.848], [1.539, 1.088, -3.848], [-1.539, 6.531, -2.309], [-3.079, 3.265, -2.309], [1.539, 2.177, -2.309], [0.0, 7.619, -2.309], [1.539, 6.531, -2.309], [0.0, 3.265, -2.309], [-1.539, 2.177, -2.309], [3.079, 3.265, -2.309], [-6.157, 4.354, -0.77], [-1.539, 5.442, -0.77], [3.079, 4.354, -0.77], [1.539, 1.088, -0.77], [-3.079, 4.354, -0.77], [1.539, 5.442, -0.77], [0.0, 4.354, -0.77], [-1.539, 1.088, -0.77], [1.539, 2.177, 0.77], [0.0, 7.619, 0.77], [-1.539, 2.177, 0.77], [3.079, 3.265, 0.77], [-1.539, 6.531, 0.77], [-3.079, 3.265, 0.77], [1.539, 6.531, 0.77], [0.0, 3.265, 0.77], [3.079, 4.354, 2.309], [1.539, 1.088, 2.309], [0.0, 4.354, 2.309], [-1.539, 1.088, 2.309], [-6.157, 4.354, 2.309], [-1.539, 5.442, 2.309], [-3.079, 4.354, 2.309], [1.539, 5.442, 2.309], [-1.539, 2.177, 3.848], [3.079, 3.265, 3.848], [1.539, 6.531, 3.848], [0.0, 3.265, 3.848], [1.539, 2.177, 3.848], [0.0, 7.619, 3.848], [-1.539, 6.531, 3.848], [-3.079, 3.265, 3.848], [-0.001, 4.357, 5.405], [-1.539, 1.09, 5.39], [-3.078, 4.361, 5.39], [1.54, 5.442, 5.38], [3.075, 4.356, 5.395], [-4.621, 5.444, 5.38], [-0.002, 0.003, 5.386], [-1.542, 5.442, 5.383], [1.541, 6.538, 6.916], [-1.549, 6.525, 6.932], [-0.006, 7.588, 6.909], [-1.538, 2.181, 6.936], [1.534, 2.171, 6.93], [-3.076, 3.252, 6.928], [3.068, 3.25, 6.938], [0.003, 3.256, 6.969], [-4.632, 5.386, 8.383], [-1.545, 5.436, 8.412], [4.615, 5.409, 8.41], [1.543, 5.468, 8.402], [6.126, 4.324, 8.423], [3.067, 4.362, 8.467], [-3.068, 4.341, 8.462], [0.007, 4.389, 8.508], [-1.423, 1.6, 10.236], [1.46, 1.286, 10.348], [-1.628, 5.797, 10.421], [1.579, 5.882, 10.372], [2.796, 3.406, 10.66], [-2.828, 3.477, 10.722], [-0.284, 8.018, 10.726], [-0.007, 3.626, 10.782], [-4.56, 3.746, 12.574], [-0.207, 1.491, 12.543], [-0.136, 5.941, 12.583], [4.053, 3.984, 12.697], [-1.92, 3.721, 13.374], [-3.639, 6.233, 13.142], [2.463, 5.849, 13.552], [0.795, 3.734, 13.964], [-0.113, 8.079, 14.469], [-1.441, 1.598, 14.905], [-1.544, 5.855, 14.751], [3.241, 3.707, 15.267], [-3.67, 3.688, 15.551], [1.137, 1.638, 15.665], [0.963, 5.849, 15.827], [-0.893, 3.732, 16.181], [-0.718, 7.999, 16.958], [3.463, 5.929, 17.163], [-2.634, 5.841, 17.13], [1.52, 3.702, 17.364], [-4.353, 3.687, 18.111], [-0.056, 1.551, 18.174], [-0.088, 5.771, 18.337], [-1.697, 3.675, 18.838], [3.622, 3.704, 18.996], [2.124, 5.851, 19.639], [-3.867, 5.835, 19.54]]}}], "notes_on_the_results": {"notes": ["the search could add or remove atoms at the chemical potentials given, as if from a reservoir, and the interface energy includes what that gained; had the two crystals been their only source, with pure elements left over, the same cells would give 2.07 J/m², or less if those elements reacted in turn"]}, "run_times": ["structure search with the learned potential PET-MAD, 2 runs (148 to 197 atoms): 753 to 1,412 s each on 16 vCPUs (AMD EPYC, Intel Xeon).", "r²SCAN relaxation in our DFT code (148 atoms): 81 s on 16 vCPUs (AMD EPYC).", "r²SCAN single point in our DFT code (148 atoms): 420 s on 16 vCPUs (AMD EPYC)."]}